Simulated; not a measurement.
{"formula": "In2Bi3", "space_group": "P1", "property": "electric field gradients and quadrupole couplings", "method": {"name": "r²SCAN+rVV10", "program": "dft", "known_error": "In our tests on 74 crystals, 83 quadrupole couplings of various elements lay typically 10% from the measured ones, and within 25% four times in five, though small ones can be far off."}, "notes": ["The gradients are for atoms at rest. Vzz is the tensor's principal value of largest size. A coupling is the size of eQVzz/h, for the isotope's tabulated quadrupole moment Q (Stone, IAEA, INDC(NDS)-0833, 2021, and for Bi arXiv:2503.19488). A site's number counts its element's sites in the structure's order. The gradients are calculated with harder PAW data than usual, which can change the gradients at elements other than Bi by about a tenth.", "Spin–orbit coupling is left out, which can move the gradients at and beside In and Bi. In our tests it moved some heavy elements' by next to nothing, and Bi's in Bi₂Se₃ by over half."], "caution": "Some of these results are doubtful; see the notes after them.", "structure": {"cell": {"a": 7.029, "b": 6.887, "c": 8.133, "alpha": 103.12, "beta": 103.87, "gamma": 116.83}, "sites": [["In", "1a", 0, 0, 0], ["In", "1a", 0.0287, 0.893, 0.4917], ["In", "1a", 0.1758, 0.5415, 0.7837], ["In", "1a", 0.6429, 0.1463, 0.2775], ["Bi", "1a", 0.1789, 0.7069, 0.2005], ["Bi", "1a", 0.1778, 0.3627, 0.3904], ["Bi", "1a", 0.4259, 0.113, 0.8863], ["Bi", "1a", 0.6092, 0.6437, 0.0788], ["Bi", "1a", 0.702, 0.5184, 0.6037], ["Bi", "1a", 0.7394, 0.0564, 0.6757]], "relaxed_in": "r²SCAN+rVV10", "starting_structure": "a calculated one from the Alexandria database"}, "values": {"sites": {"In1": {"Vzz_1e21_V_per_m2": 7.28, "asymmetry": 0.51, "isotope": "115In", "quadrupole_coupling_size_MHz": 136, "highest_NQR_line_MHz": 22.2}, "In2": {"Vzz_1e21_V_per_m2": -7.46, "asymmetry": 0.79, "isotope": "115In", "quadrupole_coupling_size_MHz": 139, "highest_NQR_line_MHz": 22.0}, "In3": {"Vzz_1e21_V_per_m2": -7.52, "asymmetry": 0.79, "isotope": "115In", "quadrupole_coupling_size_MHz": 140, "highest_NQR_line_MHz": 22.2}, "In4": {"Vzz_1e21_V_per_m2": 7.53, "asymmetry": 0.52, "isotope": "115In", "quadrupole_coupling_size_MHz": 141, "highest_NQR_line_MHz": 22.9}, "Bi1": {"Vzz_1e21_V_per_m2": -29.5, "asymmetry": 0.68, "Vzz_axis": "at 60° to its shortest bond (to In)", "isotope": "209Bi", "quadrupole_coupling_size_MHz": 301, "highest_NQR_line_MHz": 48.2}, "Bi2": {"Vzz_1e21_V_per_m2": -25.7, "asymmetry": 0.52, "Vzz_axis": "at 22° to its shortest bond (to In)", "isotope": "209Bi", "quadrupole_coupling_size_MHz": 262, "highest_NQR_line_MHz": 42.7}, "Bi3": {"Vzz_1e21_V_per_m2": -26.0, "asymmetry": 0.53, "Vzz_axis": "at 21° to its shortest bond (to In)", "isotope": "209Bi", "quadrupole_coupling_size_MHz": 265, "highest_NQR_line_MHz": 43.1}, "Bi4": {"Vzz_1e21_V_per_m2": -29.2, "asymmetry": 0.83, "Vzz_axis": "at 57° to its shortest bond (to In)", "isotope": "209Bi", "quadrupole_coupling_size_MHz": 298, "highest_NQR_line_MHz": 46.8}, "Bi5": {"Vzz_1e21_V_per_m2": 29.7, "asymmetry": 0.74, "Vzz_axis": "at 66° to its shortest bond (to In)", "isotope": "209Bi", "quadrupole_coupling_size_MHz": 303, "highest_NQR_line_MHz": 48.2}, "Bi6": {"Vzz_1e21_V_per_m2": 30.0, "asymmetry": 0.77, "Vzz_axis": "at 64° to its shortest bond (to In)", "isotope": "209Bi", "quadrupole_coupling_size_MHz": 306, "highest_NQR_line_MHz": 48.5}}}, "ground_state": {"method": "r²SCAN+rVV10", "program": "dft", "energy_above_hull_meV_per_atom": 114, "magnetic_order": "none"}, "notes_on_the_results": {"notes": ["By Löwdin's projections, Bi1's p orbital along the axis of Vzz holds 1.13 electrons, and the two across it 0.99 each on average; Bi5's p orbital along the axis of Vzz holds 0.96 electrons, and the two across it 1.08 each on average; Bi6's p orbital along the axis of Vzz holds 0.96 electrons, and the two across it 1.08 each on average. These counts move charge from anions to cations, so they compare only between sites with like neighbours, and to about 0.03 electron. In our tests an imbalance of under 0.2 electron followed the gradient poorly.", "At In1, In2, In3 and In4, a coarser mesh of k-points may change the gradient by up to a quarter, or by 0.04 × 10²¹ V/m² where it is small.", "Where the asymmetry is near 1, Vzz's sign and axis say little.", "The remaining notes are on the crystal's structure and ground state.", "The crystal's structure is within 0.1 Å of space group Cc."]}, "run_times": {"this_property": ["r²SCAN+rVV10 single point with electric field gradients (10 atoms, 1,296 k-points, 800 eV cutoff): 4.6 min on 32 vCPUs (Intel Xeon).", "r²SCAN+rVV10 single point with electric field gradients (10 atoms, 700 k-points, 800 eV cutoff): 5.1 min on 16 vCPUs (Intel Xeon).", "r²SCAN+rVV10 single point (10 atoms, 294 k-points): 78 s on 16 vCPUs (Intel Xeon).", "Together these used 4.2 vCPU-hours."]}}